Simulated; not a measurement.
{"formula": "GaCl3", "space_group": "C2/m", "property": "relaxed structure and ground state", "method": {"name": "r²SCAN", "program": "dft", "in_general": "The crystal is relaxed with density functional theory in a plane-wave PAW code, using r²SCAN, a meta-GGA functional, with spin. DFT starts from a learned potential's guess (PET-MAD or PET-OMat) where that lies near the starting structure, and from the starting structure too where the guess goes far. A few collinear magnetic orders are tried wherever a moment survives, and the relaxation keeps the starting symmetry unless such an order lowers it. All this is at 0 K, for perfectly ordered crystals, without zero-point energy, spin–orbit coupling, a Hubbard U or long-range dispersion forces."}, "values": {"volume_Å3_per_atom": 31.04, "density_g_per_cm3": 2.36, "formation_energy_eV_per_atom": -1.317, "cohesive_energy_eV_per_atom": 3.0, "band_gap_eV": 4.81, "least_direct_gap_eV": 4.83, "magnetic_order": "none"}, "structure": {"cell": {"a": 12.359, "b": 6.951, "c": 7.19, "beta": 126.49}, "sites": [["Ga", "4i", 0.1571, 0, 0.2264], ["Cl", "4g", 0, 0.2351, 0], ["Cl", "4i", 0.1961, 0, 0.557], ["Cl", "4i", 0.3129, 0, 0.1868]], "relaxed_in": "r²SCAN", "starting_structure": "a measured one from the Crystallography Open Database", "before_relaxation": {"space_group": "C2/m", "cell": {"a": 11.948, "b": 6.855, "c": 7.05, "beta": 125.69}, "sites": [["Ga", "4i", 0.1587, 0, 0.23], ["Cl", "4g", 0, 0.2369, 0], ["Cl", "4i", 0.1924, 0, 0.5591], ["Cl", "4i", 0.3213, 0, 0.1953]]}}, "measured": ["Measured at an unlisted temperature: a = 11.948 Å, b = 6.855 Å, c = 7.050 Å and β = 125.69° (Zeitschrift für Kristallographie 219, 88, 2004; COD 8103997). The relaxed volume is 5.9% larger. In the measured cell, the relaxed fractional coordinates put every atom within 0.09 Å of its measured place."], "notes_on_the_results": {"notes": ["Relaxed GaCl₃: space group C2/m, 8 atoms in the primitive cell, 31.04 Å³ per atom, 2.36 g/cm³", "Neighbours: Ga has 4 Cl (1 at 2.11, 1 at 2.13 and 2 at 2.31 Å) [GaCl₄ tetrahedron, angles 90 to 122°]. Cl1 has 2 Ga at 2.31 Å (90° apart). Cl2 has 1 Ga at 2.13 Å. Cl3 has 1 Ga at 2.11 Å. The shortest Ga–Ga distance is 3.26 Å.", "The strongest bonds, judged by their lengths, form separate Ga₂Cl₆ groups, and the shortest contact between those is Cl–Cl at 3.66 Å.", "Formation energy: −1.317 eV per atom, from α-Ga (space group Cmce) and Cl₂ molecules.", "Magnetism: no moments survive from a start with parallel spins.", "Band gap (r²SCAN): 4.81 eV, indirect, from a point near k = (0.03, 0, −0.25) to Γ. At their nearest, the two edges' k-points lie 0.26 Å⁻¹ apart. The least direct gap is 4.83 eV, at Γ. Here k is in the reciprocal axes of the conventional cell."]}, "run_times": {"this_calculation": ["r²SCAN single point (8 atoms, 48 k-points, spin-polarised): 5 s on 4 vCPUs (AMD EPYC).", "r²SCAN relaxation (8 atoms, 48 k-points, 7 steps): 8 s on 4 vCPUs (AMD EPYC).", "r²SCAN relaxation (8 atoms, 162 k-points, 2 steps): 11 s on 16 vCPUs (Intel Xeon).", "r²SCAN single point with band energies, 2 runs (8 atoms, 48 k-points): 5 s (bands at 24 k-points) and 9 s (bands at 78 k-points) on 4 vCPUs (AMD EPYC).", "Together these used 4.7 vCPU-minutes."]}}